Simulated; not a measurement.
{"formula": "Yb(OH)2Cl", "space_group": "Pnma", "property": "one free layer's structure and bands, and the energy to peel it off the crystal", "method": {"name": "r²SCAN+rVV10, with HSE06 for the gap that is marked so", "program": "dft", "known_error": "Layers with moments or a Hubbard U are all but untested against measurement, and in our tests of r²SCAN+rVV10 on others its exfoliation energies lay within the wide scatter of measurements for three crystals and 35% under the one measurement for a fourth, the gaps of 11 monolayers were on average a fifth narrower than tunnelling spectra give on a substrate (which itself narrows them), and the ionisation energies of three dichalcogenides were within 0.15 eV of the usual values on a substrate, so that with the narrow gaps their affinities came out 0.4 to 0.6 eV too large, while wide-gap BN's ionisation energy was 1.5 eV too small. Those tests were all without HSE06."}, "notes": ["The layers touch through hydrogen atoms and may be held by hydrogen bonds, which hold none of the crystals in our tests.", "The f electrons may fill other orbitals in each run in HSE06 or with spin–orbit coupling, which isn't checked, so those gaps are less sure.", "The layer's other figures leave out spin–orbit coupling.", "The free layer keeps the order of spins that it has within the crystal, and no other was tried.", "The shortest contact between the crystal's layers is H–Cl.", "The layer was relaxed with about 14 Å of vacuum between its images, keeping its symmetry, and wasn't tested for distortions or unstable vibrations. Its cell is converged to about 0.3% by its stress, with any steps made between relaxations in fixed cells.", "The space group and the ground state are the bulk crystal's, as are the sizes of the errors in the later notes, though their warnings about the method hold for the layer too.", "The remaining notes are on the crystal's structure and ground state.", "r²SCAN binds trivalent Yb too weakly, by about 0.6 eV for each Yb atom beyond its usual error, and divalent YbCl₂ by 0.4, in our tests against measurement. It also puts Yb's filled 4f levels too high, which narrows the gap of a compound of divalent Yb or closes it.", "Beside the open 4f shell of trivalent Ce, Eu or Yb, the gap in r²SCAN+rVV10 usually opens at the 4f levels, and was 4 to 8 times too narrow in our tests on five oxides.", "r²SCAN+rVV10 can choose the wrong magnetic order, or give one to a crystal that really has none."], "caution": "Some of these results are doubtful; see the notes after them.", "values": {"exfoliation_energy_meV_per_Å2": 50.5, "exfoliation_energy_meV_per_atom": 91, "layer_band_gap_eV": 0.7, "layer_gap_is_direct": true, "layer_valence_top_at": "Γ", "layer_conduction_bottom_at": "Γ", "layer_band_gap_hse06_eV": 4.04, "layer_band_gap_with_spin_orbit_eV": 0.7, "layer_ionisation_energy_eV": 7.54, "layer_electron_affinity_eV": 6.84, "layer_magnetic_order": "antiferromagnetic", "layer_thickness_between_outermost_nuclei_Å": 5.27, "layer_strain_when_freed_percent": {"least": -0.9, "greatest": 0.3}, "layer_spacing_in_the_crystal_Å": 6.28, "shortest_contact_between_layers_Å": 2.45}, "structure": {"free_layer": {"layer_group_in_its_standard_setting": "p2_1/m11", "cell": {"a": 3.499, "b": 6.129, "gamma": 90.0}, "columns": ["element", "x", "y", "height_Å", "moment_within_its_sphere_μB"], "atoms": [["Yb", 0.75, 0.2529, -0.708, -0.94], ["Yb", 0.25, 0.7471, 0.708, 0.94], ["O", 0.25, 0.9915, -1.056, 0.0], ["O", 0.75, 0.633, -0.551, 0.01], ["O", 0.25, 0.367, 0.551, -0.01], ["O", 0.75, 0.0085, 1.056, 0.0], ["H", 0.25, 0.9437, -1.975, 0.0], ["H", 0.75, 0.6845, -1.46, 0.0], ["H", 0.25, 0.3155, 1.46, 0.0], ["H", 0.75, 0.0563, 1.975, 0.0], ["Cl", 0.25, 0.3902, -2.637, 0.01], ["Cl", 0.75, 0.6098, 2.637, -0.01]], "relaxed_in": "r²SCAN+rVV10"}, "bulk_crystal": {"cell": {"a": 12.559, "b": 3.53, "c": 6.11}, "sites": [["Yb", "4c", 0.0546, 0.25, 0.2515], ["O", "4c", 0.0453, 0.25, 0.8678], ["O", "4c", 0.4185, 0.25, 1.0014], ["H", "4c", 0.1165, 0.25, 0.8063], ["H", "4c", 0.3453, 0.25, 0.0515], ["Cl", "4c", 0.2869, 0.25, 0.6054]], "relaxed_in": "r²SCAN+rVV10", "starting_structure": "a calculated one from the Materials Project"}}, "ground_state": {"method": "r²SCAN+rVV10", "program": "dft", "energy_above_hull_meV_per_atom": 0, "magnetic_order": "antiferromagnetic"}, "notes_on_the_results": {"notes": ["Where the edges lie is less sure than the gap, since other valleys may come close.", "In HSE06, by the DFT code, at the same positions and without spin–orbit coupling, the layer's gap is 4.04 eV. The crystal's gap in HSE06 is 4.01 eV.", "In the DFT code's r²SCAN+rVV10, the layer's gap is 0.70 eV with spin–orbit coupling and 0.70 eV without. The run with the coupling was started with the spins along the layer's normal."]}, "run_times": {"this_property": ["r²SCAN+rVV10 single point, 5 runs (spin-polarised): from 14 s (12 atoms, 45 k-points, cell with vacuum) to 59 s (24 atoms, 135 k-points) on 16 vCPUs (AMD EPYC), summing to 2.5 min.", "r²SCAN+rVV10 relaxation in a fixed cell, 4 runs (12 atoms, 45 k-points, spin-polarised, cell with vacuum): from 17 s (5 steps) to 29 s (7 steps) on 16 vCPUs (AMD EPYC), summing to 88 s.", "r²SCAN+rVV10 single point with band energies, 5 runs (12 atoms, spin-polarised): from 13 s (30 k-points, bands at 11 k-points) to 36 s (45 k-points, bands at 99 k-points, cell with vacuum) on 16 vCPUs (AMD EPYC), summing to 2.0 min.", "HSE06 single point with band energies, 2 runs (spin-polarised): 8.8 min (24 atoms, 24 k-points, bands at 2 k-points) and 9.0 min (12 atoms, 18 k-points, bands at 4 k-points, cell with vacuum) on 16 vCPUs (AMD EPYC).", "r²SCAN+rVV10+SOC single point with band energies (12 atoms, 30 k-points, bands at 11 k-points): 36 s on 16 vCPUs (AMD EPYC).", "Together these used 6.5 vCPU-hours."]}}